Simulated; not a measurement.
{"formula": "C12H12N4S2", "space_group": "P2_1/c", "property": "orbital make-up of the electronic states", "method": {"name": "r²SCAN+rVV10, with Löwdin's projections of the states", "program": "our DFT code", "known_error": "In our tests on 61 crystals, our DFT code and VASP agreed within 0.05 eV on a centre and 1 point on a share nine times in ten, but another choice of orbitals often changes a share by 10 to 60% of itself, and typically moves a centre by 0.1 eV, or by 0.3 for an early metal's d and 0.7 for a metal's p."}, "notes": ["Our DFT code projects the states on free atoms' orbitals, made orthogonal by Löwdin's method, and our own script averages over energy, so counts and shares are approximate.", "A shell's centre is the mean energy of the middle 80% of its filled states, over all its element's atoms, and its marks are the means around their 10% and 90% points. Its count includes its share of the bonds, so a formally empty shell has one too.", "Energies are from the valence-band top, and states are counted down to −12 eV. A shell may have gaps between its marks, so its centre is a mean and needn't be a level. Weight in a distant band can pull a mark far out, and the centre too.", "The shares of the highest filled and the lowest empty state are means over any states that are degenerate with them. Those within 0.3 eV can differ, since a flatter band nearby can outweigh that state.", "The rest of the states lies in shells that aren't named, such as most elements' outer s, or in no orbital, as between the atoms.", "The remaining notes are on the crystal's structure and ground state.", "In a crystal of molecules, the gap in r²SCAN+rVV10 was typically 35 to 45% narrower than by G₀W₀ in our tests."], "caution": "Some of these results are doubtful; see the notes after them.", "structure": {"cell": {"a": 7.503, "b": 9.551, "c": 9.649, "beta": 117.94}, "sites": [["C", "4e", 0.0554, 0.0147, 0.4644], ["C", "4e", 0.2458, 0.5595, 0.9998], ["C", "4e", 0.2472, 0.5348, 0.7135], ["C", "4e", 0.2591, 0.0087, -0.0126], ["C", "4e", 0.2813, 0.151, 0.0208], ["C", "4e", 0.285, 0.1906, 0.1602], ["H", "4e", 0.0096, 0.0976, 0.3772], ["H", "4e", 0.2549, 0.5321, 0.3807], ["H", "4e", 0.2855, 0.6365, 0.0932], ["H", "4e", 0.2937, 0.2274, 0.9429], ["H", "4e", 0.3025, 0.2003, 0.6963], ["H", "4e", 0.3709, 0.0132, 0.5302], ["N", "4e", 0.2426, 0.5857, 0.5824], ["N", "4e", 0.2672, 0.0991, 0.2574], ["S", "4e", 0.2281, 0.6637, 0.8354]], "relaxed_in": "r²SCAN+rVV10", "starting_structure": "a measured one from the Crystallography Open Database"}, "values": {"filled_shells": {"C 2p": {"electrons_per_atom": 2.7, "centre_eV": -5.32, "lower_mark_eV": -9.6, "upper_mark_eV": -1.7}, "H 1s": {"electrons_per_atom": 0.7, "centre_eV": -6.01, "lower_mark_eV": -10.4, "upper_mark_eV": -2.9}, "N 2p": {"electrons_per_atom": 3.6, "centre_eV": -4.0, "lower_mark_eV": -10.1, "upper_mark_eV": -0.8}, "S 3p": {"electrons_per_atom": 3.9, "centre_eV": -2.63, "lower_mark_eV": -6.6, "upper_mark_eV": -0.2}}, "shares_within_0.3_eV_of_the_valence_band_top_percent": {"S 3p": 60, "C 2p": 23, "N 2p": 14, "H 1s": 1, "the rest": 1}, "shares_within_0.3_eV_of_the_conduction_band_bottom_percent": {"C 2p": 59, "N 2p": 35, "S 3p": 1, "the rest": 5}, "shares_of_the_highest_filled_state_percent": {"S 3p": 62, "C 2p": 23, "N 2p": 12, "H 1s": 1, "the rest": 1}, "shares_of_the_lowest_empty_state_percent": {"C 2p": 59, "N 2p": 35, "the rest": 6}}, "ground_state": {"method": "r²SCAN+rVV10", "program": "our DFT code", "energy_above_hull_meV_per_atom": 248, "magnetic_order": "none"}, "notes_on_the_results": {"notes": ["What a shell has below the lowest energy that is counted, as in the 2s bands of N, O and F, is left out, so its count can be short. That limit may run through a band here, so the marks and centres of H 1s and N 2p may depend on it.", "The remaining notes are on the crystal's structure and ground state.", "Its volume ends 7% smaller than in the measured structure from which it began. The calculation leaves out thermal and zero-point expansion.", "Another structure of this formula, a measured one (COD 4510572) in space group P2_1/c too, made of separate C₆H₆N₂S molecules, lies 61 meV per atom below the crystal."]}, "run_times": {"this_property": ["Our DFT code, r²SCAN+rVV10 single point with density of states (60 atoms, 36 k-points, 336-point k-mesh for the density of states): 52 s on 16 vCPUs (AMD EPYC)."]}}